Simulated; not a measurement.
{"material": "amorphous Hf₅₁Sc₄₉ oxide", "family": "amorphous high-κ oxides", "design": {"base": "Hf", "second": "Sc", "second_percent": 49, "third": null, "third_percent": 0, "fourth": null, "fourth_percent": 0, "nitrogen": 0}, "nominal_atomic_percent": {"Hf": 18.51, "O": 63.7, "Sc": 17.79}, "method": "One cell of this glass, which learned potentials quenched from the melt and DFT then relaxed. One cell's values scatter about the glass's. Springs kept the hot anions from pairing. So fast a quench leaves more disorder than a real glass has, and the composition may really crystallise or unmix. VASP then calculated the cells in r²SCAN+rVV10 at one k-point, without spin. A cell counts as relaxed if no force is over 0.15 eV/Å. A learned potential proposes how the ions follow a strain or a field, and directions in which it slides are pinned. That can leave one cell's modulus a fifth too high. The moduli are Voigt's averages, an upper bound. Neighbours are counted within 1.32 times the cation's usual distance to its three nearest anions, and their means are over the cations. The mean bond length averages each kind of bond's median. The formation energy is from the elements' crystals and molecules, whose runs had their own cutoff and k-meshes, with no correction. The electrons' responses are plain r²SCAN's. The spectrum is of independent electrons on a finer mesh, with the empty bands raised by HSE06's shift. Tauc's line is fitted where α is 30,000 to 200,000 per cm, and no gap is given where it ends well below the cells' lowest transitions. The index is at 633 nm, from ε∞ in a finite field, with that spectrum's dispersion.", "check_against_measurements": {"summary": "Against measurements on dense films and bulk glasses of oxides and oxynitrides, this method's mean error, and its root-mean-square error in a change, were: density 1% low and 5% (45 cases); Young's modulus 18% low and 21% (29 cases); index 1% high and 3% (34 cases); dielectric constant κ 3% low and 37% (76 cases); Tauc gap 13% low and 23% (31 cases, and 1 with no value). Over amorphous materials of all sorts, they were 1% high and 2% for 50 bond lengths, and 1% high and 13% for 53 coordination numbers. No formation energy or thermal conductivity was compared.", "properties": {"density": {"bar": "met", "least_change_taken_as_resolved": "12%"}, "Young's modulus": {"bar": "missed, with an error in a change of 21% (23% among films), against a bar of 11% and 64% for predicting no change", "least_change_taken_as_resolved": "26%"}, "refractive index": {"bar": "missed, with an error in a change of 4.1% among films, against a bar of 3.5% and 19% for predicting no change", "least_change_taken_as_resolved": "7%"}, "dielectric constant κ": {"bar": "missed, with an error in a change of 37% (45% among films), against a bar of 15% and 90% for predicting no change", "least_change_taken_as_resolved": "57%"}, "Tauc gap": {"bar": "missed, with an error in a change of 23%, against a bar of 9% and 39% for predicting no change", "least_change_taken_as_resolved": "26%"}, "mean bond length": {"bar": "missed, with an error in a change of 2.7% among films, against a bar of 2% and 22% for predicting no change", "least_change_taken_as_resolved": "4%"}, "mean coordination number": {"bar": "missed, with an error in a change of 13% (15% among films), against a bar of 10% and 69% for predicting no change", "least_change_taken_as_resolved": "17%"}}}, "atoms_in_the_cell": {"Hf": 19, "O": 65, "Sc": 18}, "density_g_per_cm3": 7.23, "youngs_modulus_gpa": 154.667, "mean_coordination": 6.27, "mean_bond_length_angstrom": 2.119, "formation_energy_ev_per_atom": -3.782, "static_dielectric_constant": 20.761, "refractive_index": 2.126, "tauc_gap_ev": 5.406, "bulk_modulus_gpa": 137.817, "shear_modulus_gpa": 58.9, "electronic_dielectric_constant": 4.381, "hse06_gap_between_levels_at_gamma_ev": 5.186, "failures": [], "structure_from_the_learned_potential": {"cubic_cell_side_angstrom": 10.652, "positions_angstrom": {"Hf": [[6.731, 2.327, 2.528], [1.324, 10.183, 1.435], [4.272, 7.821, 3.076], [9.38, 9.811, 6.365], [0.709, 9.252, 9.042], [3.643, 10.025, 7.401], [6.648, 5.729, 4.023], [7.827, 4.324, 7.648], [8.388, 4.735, 0.582], [8.734, 10.225, 0.307], [3.181, 5.878, 6.205], [1.951, 3.606, 3.387], [1.385, 6.595, 1.374], [3.243, 2.415, 8.031], [3.896, 0.922, 3.054], [4.28, 10.496, 10.626], [9.364, 6.829, 6.165], [2.171, 2.902, 0.368], [8.943, 8.657, 3.132]], "O": [[3.826, 3.255, 9.794], [1.574, 2.342, 6.965], [6.336, 3.456, 8.652], [0.429, 2.795, 4.46], [8.309, 0.726, 9.306], [7.625, 5.718, 5.98], [2.975, 7.429, 4.852], [2.315, 9.285, 10.552], [9.451, 5.729, 8.009], [4.686, 9.103, 9.149], [8.193, 4.715, 2.62], [10.246, 5.377, 0.514], [4.748, 6.219, 10.42], [5.832, 6.5, 2.276], [10.127, 0.608, 5.139], [1.392, 7.049, 9.956], [6.938, 3.21, 6.102], [0.786, 2.5, 1.88], [2.327, 8.592, 7.973], [5.329, 1.057, 1.574], [10.347, 8.451, 5.019], [10.336, 7.38, 2.31], [8.035, 9.765, 4.509], [1.614, 5.334, 7.522], [8.413, 6.938, 4.061], [2.284, 4.529, 5.108], [7.864, 8.236, 7.014], [10.569, 0.081, 7.787], [2.997, 0.576, 8.962], [6.47, 3.656, 0.863], [7.322, 8.957, 9.764], [5.676, 0.769, 9.499], [1.698, 0.229, 3.388], [0.945, 3.046, 9.417], [4.251, 6.668, 7.768], [6.722, 6.01, 8.279], [2.043, 8.474, 2.415], [7.675, 8.95, 1.644], [8.075, 1.405, 1.188], [2.116, 4.876, 0.302], [2.299, 10.105, 5.897], [10.196, 8.2, 7.62], [4.353, 1.312, 6.793], [3.299, 6.261, 2.2], [5.879, 7.805, 4.486], [8.366, 2.199, 3.708], [5.081, 5.576, 5.377], [8.691, 3.463, 9.64], [3.193, 2.184, 4.447], [4.096, 4.02, 7.114], [5.731, 1.316, 4.146], [10.002, 10.234, 2.179], [5.754, 3.915, 3.504], [9.465, 2.999, 7.081], [5.431, 9.325, 6.712], [1.017, 5.205, 2.779], [7.722, 0.346, 6.71], [7.74, 6.446, 10.646], [2.842, 0.867, 1.127], [0.143, 0.29, 10.435], [9.827, 8.6, 10.212], [10.313, 5.416, 5.212], [3.453, 3.298, 2.03], [4.262, 9.778, 3.811], [4.719, 8.869, 1.265]], "Sc": [[6.685, 10.172, 8.305], [1.663, 8.882, 4.448], [5.018, 4.946, 8.819], [8.392, 1.945, 5.675], [6.097, 9.923, 4.89], [5.051, 3.055, 5.431], [6.97, 2.193, 10.079], [0.682, 5.211, 9.372], [3.351, 7.586, 9.435], [4.607, 4.942, 1.401], [10.106, 1.504, 3.11], [6.28, 7.742, 0.532], [10.07, 1.803, 8.841], [1.478, 1.177, 5.368], [0.603, 4.015, 6.3], [8.573, 7.461, 9.024], [9.829, 5.65, 3.264], [6.057, 7.147, 6.684]]}}, "structure_relaxed_by_dft": {"cubic_cell_side_angstrom": 10.637, "positions_angstrom": {"Hf": [[6.713, 2.323, 2.52], [1.317, 10.162, 1.427], [4.264, 7.809, 3.065], [9.363, 9.803, 6.363], [0.719, 9.243, 9.019], [3.638, 10.014, 7.384], [6.643, 5.728, 4.025], [7.821, 4.328, 7.621], [8.373, 4.714, 0.58], [8.724, 10.206, 0.306], [3.173, 5.879, 6.212], [1.953, 3.606, 3.388], [1.397, 6.58, 1.389], [3.228, 2.418, 8.028], [3.876, 0.931, 3.048], [4.274, 10.487, 10.612], [9.356, 6.831, 6.149], [2.178, 2.879, 0.373], [8.945, 8.656, 3.134]], "O": [[3.837, 3.25, 9.792], [1.566, 2.34, 6.944], [6.341, 3.446, 8.632], [0.422, 2.798, 4.452], [8.292, 0.713, 9.284], [7.61, 5.723, 5.969], [2.976, 7.423, 4.848], [2.313, 9.271, 10.53], [9.44, 5.726, 7.995], [4.68, 9.103, 9.124], [8.162, 4.711, 2.619], [10.225, 5.381, 0.542], [4.739, 6.203, 10.42], [5.827, 6.499, 2.274], [10.096, 0.616, 5.127], [1.408, 7.027, 9.954], [6.92, 3.224, 6.076], [0.791, 2.485, 1.875], [2.331, 8.567, 7.957], [5.32, 1.047, 1.555], [10.33, 8.453, 5.011], [10.347, 7.391, 2.322], [8.022, 9.757, 4.511], [1.607, 5.323, 7.519], [8.41, 6.933, 4.053], [2.286, 4.534, 5.1], [7.862, 8.227, 7.011], [10.564, 0.089, 7.769], [2.976, 0.572, 8.951], [6.457, 3.654, 0.853], [7.312, 8.939, 9.758], [5.659, 0.774, 9.471], [1.69, 0.227, 3.379], [0.975, 3.032, 9.385], [4.256, 6.66, 7.771], [6.716, 6.003, 8.268], [2.069, 8.458, 2.408], [7.666, 8.934, 1.648], [8.057, 1.406, 1.177], [2.098, 4.851, 0.321], [2.288, 10.091, 5.886], [10.198, 8.19, 7.603], [4.344, 1.308, 6.787], [3.301, 6.224, 2.221], [5.878, 7.79, 4.48], [8.347, 2.203, 3.697], [5.065, 5.567, 5.368], [8.699, 3.449, 9.627], [3.173, 2.178, 4.455], [4.085, 4.023, 7.111], [5.71, 1.324, 4.129], [9.986, 10.225, 2.173], [5.723, 3.923, 3.478], [9.449, 2.994, 7.068], [5.42, 9.298, 6.693], [1.008, 5.202, 2.791], [7.698, 0.348, 6.7], [7.735, 6.427, 10.626], [2.837, 0.855, 1.127], [0.141, 0.292, 10.42], [9.819, 8.588, 10.197], [10.291, 5.405, 5.197], [3.455, 3.265, 2.033], [4.252, 9.767, 3.796], [4.702, 8.842, 1.242]], "Sc": [[6.671, 10.151, 8.294], [1.665, 8.864, 4.437], [5.019, 4.935, 8.822], [8.366, 1.941, 5.663], [6.085, 9.91, 4.875], [5.027, 3.07, 5.423], [6.954, 2.183, 10.055], [0.685, 5.195, 9.378], [3.362, 7.578, 9.44], [4.621, 4.912, 1.424], [10.086, 1.51, 3.101], [6.287, 7.726, 0.548], [10.059, 1.807, 8.825], [1.459, 1.169, 5.364], [0.597, 4.012, 6.286], [8.568, 7.449, 9.012], [9.807, 5.643, 3.245], [6.045, 7.145, 6.681]]}}, "run_times": ["melt and quench on the learned potential PET-MAD-S 1.6 (with VASP's single points, to correct its pressure), 6 runs (99 to 102 atoms): 4,154 to 8,213 s each on 4 vCPUs (AMD EPYC, Intel Xeon).", "r²SCAN+rVV10 relaxation in VASP, 6 runs (99 to 102 atoms): 336 to 655 s each on 16 vCPUs (AMD EPYC, Intel Xeon).", "r²SCAN response to a field in VASP, 4 runs (99 to 102 atoms): 1,469 to 3,543 s each on 16 vCPUs (AMD EPYC).", "r²SCAN+rVV10 force constants in VASP, 4 runs (99 to 102 atoms): 795 to 842 s each on 16 vCPUs (AMD EPYC, Intel Xeon).", "r²SCAN+rVV10 elastic constants in VASP, 6 runs (99 to 102 atoms): 792 to 2,202 s each on 16 vCPUs (AMD EPYC, Intel Xeon).", "HSE06 levels in VASP, 4 runs (99 to 102 atoms): 155 to 380 s each on 16 vCPUs (AMD EPYC).", "r²SCAN optical spectrum in VASP, 4 runs (99 to 102 atoms): 543 to 980 s each on 16 vCPUs (AMD EPYC, Intel Xeon)."]}